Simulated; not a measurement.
{"formula": "Bi5TiNbWO15", "space_group": "C2", "property": "band gap", "method": {"name": "HSE06, without phonons or spin–orbit coupling, but for the values that name the coupling", "program": "dft", "known_error": "In our tests on 25 oxides of early transition metals to which it gave 2 to 4 eV, HSE06 missed the measured gap, mostly an edge of absorption, by 0.4 eV on average, and was usually too wide."}, "notes": ["HSE06's band edges were sought on its k-mesh, at points where the ground state's bands lie at or near their edges, and where its own levels pointed to a narrower gap. So a place that symmetry doesn't fix is usually taken from those bands, and is only rough.", "The change that spin–orbit coupling makes to the gap is from HSE06 made self-consistent with it.", "Coordinates of k are in the reciprocal axes of the conventional cell."], "values": {"band_gap_eV": 3.11, "gap_type": "indirect", "valence_top_at": "near k = (0.23, 0, −0.23)", "conduction_bottom_at": "zone-boundary point k = (1, 0, 0)", "least_direct_gap_eV": 3.2, "least_direct_gap_at": "near k = (0.36, 0, 0.15)", "band_gap_with_spin_orbit_eV": 3.01, "least_direct_gap_with_spin_orbit_eV": 3.06}, "structure": {"cell": {"a": 42.217, "b": 5.489, "c": 5.439, "beta": 97.1}, "sites": [["Bi", "4c", 0.0687, -0.0071, 0.0415], ["Bi", "4c", 0.069, 0.4978, 0.5889], ["Bi", "4c", 0.1298, 0, 0.5972], ["Bi", "4c", 0.1301, 0.4921, 0.1468], ["Bi", "4c", 0.2494, 0.0168, 0.7576], ["Ti", "4c", 0.1978, 0.0668, 0.2006], ["Nb", "4c", 0.1977, 0.5691, 0.7014], ["W", "2a", 0, 0.5301, 0], ["W", "2b", 0, 0.0302, 0.5], ["O", "4c", 0.0082, 0.3209, 0.2532], ["O", "4c", 0.0082, 0.8207, 0.2624], ["O", "4c", 0.0425, 0.0999, 0.6197], ["O", "4c", 0.0425, 0.6005, 0.9619], ["O", "4c", 0.0997, 0.2759, 0.3596], ["O", "4c", 0.0992, 0.2791, 0.8588], ["O", "4c", 0.0997, 0.7755, 0.3309], ["O", "4c", 0.0989, 0.7787, 0.8299], ["O", "4c", 0.1545, 0.581, 0.5919], ["O", "4c", 0.1559, 0.0895, 0.2223], ["O", "4c", 0.1987, 0.3862, -0.001], ["O", "4c", 0.199, 0.8887, 0.9035], ["O", "4c", 0.2109, 0.3148, 0.492], ["O", "4c", 0.2106, 0.8168, 0.4338], ["O", "4c", 0.25, 0.6158, 0.8253]], "relaxed_in": "r²SCAN", "starting_structure": "a calculated one from the Materials Project"}, "ground_state": {"method": "r²SCAN", "program": "dft", "energy_above_hull_meV_per_atom": 1, "band_gap_eV": 2.26, "band_gap_with_spin_orbit_eV": 2.17, "magnetic_order": "none"}, "run_times": {"this_property": ["HSE06 single point with band energies (46 atoms, 25 k-points, bands at 8 k-points): 1.7 min on 32 vCPUs (AMD EPYC).", "HSE06 single point with band energies (46 atoms, 9 k-points, bands at 3 k-points): 50 s on 16 vCPUs (AMD EPYC).", "HSE06+SOC single point with band energies (46 atoms, 9 k-points, bands at 3 k-points): 6.8 min on 32 vCPUs (AMD EPYC).", "Together these used 4.8 vCPU-hours."]}}